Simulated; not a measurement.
{"formula": "In2NpF4", "space_group": "P-1", "property": "relaxed structure and formation energy", "method": {"name": "r²SCAN+rVV10", "program": "dft", "known_error": "On compounds of Pa to Cm in our tests, with or without rVV10, it missed over 50 measured formation enthalpies by 0.07 to 0.08 eV per atom and 147 volumes by 2.2% on average."}, "notes": ["A learned potential took the relaxation's first steps, and DFT finished it. No distortion of lower symmetry was looked for, except any that an order of spins or orbitals brings, so the crystal may be unstable against one.", "The values with spin–orbit coupling rest on a further run, with no atom moved and the spins started along c. All the others leave it out. With Pa to Cm we haven't tested the coupling's effect on the formation energy against measurement, and it can differ much between functionals and between programs.", "The hull is built from a list of measured and predicted phases of these elements, in the same method. Most of those were relaxed by a learned potential and then loosely by DFT, which in a few left the potential's cell as it was.", "In our tests the cohesive energies of Th to Cm missed by up to 1 eV per atom.", "The states at the Fermi level are averaged over about 0.1 eV.", "A label such as In1 counts that element's sites, in the structure's order.", "The formation energy is relative to fcc In, α-Np and F₂ molecules.", "Our list of phases has no other structure of this formula, so none was compared.", "A partly filled 5f shell has several states in r²SCAN, and a calculation can end in one that is up to 0.1 eV per atom above the lowest, with another gap and another ranking of the magnetic orders. In our tests, r²SCAN's volumes for metals with moments on uranium, plutonium or americium ran from 6% too small to 15% too large. An order of the 5f electrons can distort a crystal far more here than it really does: in our tests it strained a cubic one by 3.5%.", "The moments on neptunium are the spins alone, without the orbital moment, which opposes the spin and is usually as large or larger. The real moments on neptunium, and their order, may be quite different, and in many such metals they vanish.", "Neptunium has no stable isotope, so this crystal is radioactive.", "DFT can miss strong correlation in the 5f bands of neptunium, so the real states at the Fermi level may be quite different.", "Without a U, r²SCAN+rVV10 can turn an insulating oxide or halide with moments into a metal.", "r²SCAN+rVV10 can give a metal moments that are too large, or that the real one lacks, and can choose the wrong order."], "caution": "Some of these results are doubtful; see the notes after them.", "structure": {"cell": {"a": 4.544, "b": 8.739, "c": 9.376, "alpha": 106.33, "beta": 102.16, "gamma": 91.26}, "sites": [["In", "2i", 0.245, 0.1133, 0.484], ["In", "2i", 0.2501, 0.6322, 0.5055], ["Np", "1a", 0, 0, 0], ["Np", "1c", 0, 0.5, 0], ["F", "1d", 0.5, 0, 0], ["F", "1e", 0.5, 0.5, 0], ["F", "2i", 0.0338, 0.2723, 0.0757], ["F", "2i", 0.1293, 0.977, 0.2364], ["F", "2i", 0.136, 0.6089, 0.2559]], "relaxed_in": "r²SCAN+rVV10", "before_relaxation": {"source": "a calculated one from the Alexandria database", "space_group": "I4/mmm", "cell": {"a": 4.553, "c": 18.404}, "sites": [["In", "4e", 0, 0, 0.2476], ["Np", "2a", 0, 0, 0], ["F", "4c", 0, 0.5, 0], ["F", "4e", 0, 0, 0.1202]]}}, "values": {"formation_energy_eV_per_atom": -2.675, "energy_above_hull_meV_per_atom": 279, "cohesive_energy_eV_per_atom": 4.64, "band_gap_eV": 0.0, "states_at_fermi_level_per_eV_per_atom": 0.4, "unenhanced_sommerfeld_coefficient_mJ_per_K2_per_mol_of_atoms": 0.94, "density_g_per_cm3": 5.18, "volume_Å3_per_atom": 24.86, "magnetic_order": "ferrimagnetic", "kind_of_order_is_decided_in_this_method": false, "net_moment_μB_per_formula_unit": 0.02, "formation_energy_with_spin_orbit_eV_per_atom": -2.644, "band_gap_with_spin_orbit_eV": 0.0, "states_at_fermi_level_with_spin_orbit_per_eV_per_atom": 0.43, "dimensions_of_bonding": 3, "is_polar": false, "nearest_neighbours_Å": {"In–F": 2.23, "Np–F": 2.24}, "neighbours": {"In1 and In2": "1 F at 2.23 to 2.24 Å and 4 In at 3.06 to 3.27 Å", "Np1 and Np2": "6 F at 2.24 to 2.29 Å [NpF₆ octahedron, angles 80 to 100°]", "F1 and F2": "2 Np at 2.27 Å (180° apart)", "F3": "2 Np at 2.28 and 2.29 Å (146° apart)", "F4 and F5": "1 In at 2.23 to 2.24 Å and 1 Np at 2.24 to 2.26 Å"}, "lowest_mixture_of_other_formulas": [{"formula": "NpF3", "space_group": "P6_3cm", "share_of_atoms": 0.571, "formation_energy_eV_per_atom": -4.224, "structure_is_by_analogy": true}, {"formula": "In", "share_of_atoms": 0.238}, {"formula": "InF3", "space_group": "Pnma", "share_of_atoms": 0.191, "formation_energy_eV_per_atom": -2.841, "structure_is_by_analogy": true}], "energy_above_that_mixture_meV_per_atom": 279}, "notes_on_the_results": {"notes": ["The crystal's relaxation began in space group I4/mmm with 7 atoms in the primitive cell, and didn't keep that symmetry.", "Through its 6 F, each Np shares corners with 4 Np (Np–F–Np 146 to 180°). That count leaves out In.", "The InF₃ in the mixture lies 9 meV per atom below a measured form, which is in space group R-3c (COD 1535574).", "The magnetic order is undecided, since the states that were compared may fill their orbitals differently. Its opposed Np moments are equal, as in an antiferromagnet, and it counts as ferrimagnetic only because no symmetry relates their sites.", "Against the structure on which the magnetic orders were first compared, the lowest one's relaxation strains the crystal by up to 7.5% and shifts atoms by up to 0.76 Å.", "The starting structure's symmetry leaves electrons in a partly filled degenerate level, so strains that split it were tried too, and led to this state.", "Spin–orbit coupling, which the search of orders leaves out, splits an f shell's levels by itself, so the real crystal may gain nothing by distorting."]}, "run_times": {"relaxation_and_ground_state": ["The learned potential PET-OMat, first guess at the structure, which DFT may not use (7 atoms): 11 s on 4 vCPUs (AMD EPYC).", "r²SCAN+rVV10 single point, 14 runs (spin-polarised): from 22 s (7 atoms, 64 k-points, light settings) to 2.5 min (14 atoms, 32 k-points, light settings) on 4 vCPUs (Intel Xeon), summing to 14 min.", "r²SCAN+rVV10 single point, 10 runs (spin-polarised): from 15 s (14 atoms, 64 k-points, light settings) to 1.8 min (14 atoms, 36 k-points) on 16 vCPUs (Intel Xeon), summing to 9.4 min.", "r²SCAN+rVV10 single point, 2 runs (14 atoms, 300 k-points, spin-polarised): 12 to 15 min each on 32 vCPUs (Intel Xeon).", "r²SCAN+rVV10 relaxation, 8 runs (spin-polarised): from 86 s (7 atoms, 243 k-points, 8 steps) to 26 min (14 atoms, 128 k-points, 11 steps) on 16 vCPUs (Intel Xeon), summing to 68 min.", "r²SCAN+rVV10 relaxation, 2 runs (14 atoms, spin-polarised): 34 min (300 k-points, 10 steps) and 36 min (112 k-points, 16 steps) on 32 vCPUs.", "r²SCAN+rVV10 relaxation, with its SCF unconverged, 2 runs (14 atoms, spin-polarised): 8.3 min (112 k-points) and 9.7 min (300 k-points) on 16 vCPUs (Intel Xeon).", "r²SCAN+rVV10 single point with band energies (14 atoms, 300 k-points, bands at 292 k-points, spin-polarised): 7.6 min on 16 vCPUs (Intel Xeon).", "r²SCAN+rVV10 single point with density of states (14 atoms, 63 k-points, 504-point k-mesh for the density of states, spin-polarised): 3.2 min on 16 vCPUs (Intel Xeon).", "r²SCAN+rVV10+SOC single point with density of states (14 atoms, 63 k-points, 504-point k-mesh for the density of states): 30 min on 16 vCPUs (AMD EPYC).", "Together these used 89 vCPU-hours."]}}